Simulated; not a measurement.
{"formula": "HoOF", "space_group": "R-3m", "property": "Bader charges", "method": {"name": "r²SCAN, with Bader's analysis of the density", "program": "our DFT code", "known_error": "In our tests on ten compounds of lanthanides with 4f in the core, our DFT code's charge on the lanthanide was 0.03 to 0.08 e higher than VASP's, and no other element's differed by more."}, "notes": ["A Bader charge is not an oxidation state: in a salt it's usually smaller, and in an alloy it also counts how the atoms share the space.", "Our own script averages the atoms' charges, and gives any maximum of the density on a bond between two like atoms of a non-metal or metalloid to those atoms.", "The remaining notes are on the crystal's structure and ground state.", "Ho is calculated as trivalent, with its 4f electrons held in the core, so their moment and levels are left out. Its PAW file is pslibrary's, regenerated with an added f projector that was set by agreement with VASP.", "The gap in r²SCAN is usually too narrow, but the 4f levels that are left out, above all Pr's and Tb's, can really lie inside a wide gap, and make the real one narrower still."], "caution": "The crystal's structure or ground state is in some doubt; see the notes after the results.", "structure": {"cell": {"a": 3.765, "c": 18.729}, "sites": [["Ho", "6c", 0, 0, 0.2416], ["O", "6c", 0, 0, 0.1212], ["F", "6c", 0, 0, 0.3695]], "relaxed_in": "r²SCAN", "starting_structure": "a calculated one from the Materials Project"}, "values": {"mean_charges_e": {"Ho": 2.25, "O": -1.41, "F": -0.84}, "mean_basin_volumes_Å3": {"Ho": 12.6, "O": 13.6, "F": 12.1}}, "ground_state": {"method": "r²SCAN", "program": "our DFT code", "energy_above_hull_meV_per_atom": 0, "magnetic_order_without_4f_moments": "none"}, "notes_on_the_results": {"notes": ["The remaining notes are on the crystal's structure and ground state.", "Only estimates put some other structures of this formula higher, so one may still be lower. They rest on stored DFT results in VASP's r²SCAN, shifted by a fit to the scale of our DFT code's r²SCAN. Only the shift depends on structures that a learned potential relaxed."]}, "run_times": {"this_property": ["Our DFT code, r²SCAN single point with Bader charges (6 atoms, 500 k-points): 7 s on 4 vCPUs (AMD EPYC)."]}}